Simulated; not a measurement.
{"formula": "Na2MgHfS4", "space_group": "P2/m", "property": "electric field gradients and quadrupole couplings", "method": {"name": "r²SCAN", "program": "dft", "known_error": "In our tests on 74 crystals, 83 quadrupole couplings of various elements lay typically 10% from the measured ones, and within 25% four times in five, though small ones can be far off."}, "notes": ["The gradients are for atoms at rest. Vzz is the tensor's principal value of largest size. A coupling is the size of eQVzz/h, for the isotope's tabulated quadrupole moment Q (Stone, IAEA, INDC(NDS)-0833, 2021). A site's number counts its element's sites in the structure's order.", "Spin–orbit coupling is left out, which can move the gradients at and beside Hf. In our tests it moved some heavy elements' by next to nothing, and Bi's in Bi₂Se₃ by over half.", "The remaining notes are on the crystal's structure and ground state.", "The gap in r²SCAN is typically 20 to 30% too narrow, by our tests."], "values": {"sites": {"Na1": {"Vzz_1e21_V_per_m2": -0.31, "asymmetry": 0.48, "Vzz_axis": "along c", "isotope": "23Na", "quadrupole_coupling_size_MHz": 0.788, "highest_NQR_line_MHz": 0.409}, "Na2": {"Vzz_1e21_V_per_m2": -0.38, "asymmetry": 0.25, "Vzz_axis": "at 53° to its shortest bond (to S)", "isotope": "23Na", "quadrupole_coupling_size_MHz": 0.947, "highest_NQR_line_MHz": 0.478}, "Mg": {"Vzz_1e21_V_per_m2": 0.62, "asymmetry": 0.11, "isotope": "25Mg", "quadrupole_coupling_size_MHz": 3.0, "highest_NQR_line_MHz": 0.899}, "Hf": {"Vzz_1e21_V_per_m2": -13.7, "asymmetry": 0.13, "isotope": "177Hf", "quadrupole_coupling_size_MHz": 1119, "highest_NQR_line_MHz": 239}, "S1": {"Vzz_1e21_V_per_m2": 0.73, "asymmetry": 0.73, "isotope": "33S", "quadrupole_coupling_size_MHz": 1.23, "highest_NQR_line_MHz": 0.668}, "S2": {"Vzz_1e21_V_per_m2": -2.85, "asymmetry": 0.38, "isotope": "33S", "quadrupole_coupling_size_MHz": 4.78, "highest_NQR_line_MHz": 2.44}}}, "structure": {"cell": {"a": 6.492, "b": 3.747, "c": 6.9, "beta": 108.17}, "sites": [["Na", "1a", 0, 0, 0], ["Na", "1e", 0.5, 0.5, 0], ["Mg", "1f", 0, 0.5, 0.5], ["Hf", "1g", 0.5, 0, 0.5], ["S", "2m", 0.2456, 0, 0.7138], ["S", "2n", 0.2679, 0.5, 0.2811]], "relaxed_in": "r²SCAN", "starting_structure": "a calculated one from the Alexandria database"}, "ground_state": {"method": "r²SCAN", "program": "dft", "energy_above_hull_meV_per_atom": 10, "magnetic_order": "none"}, "run_times": {"this_property": ["r²SCAN single point with electric field gradients (8 atoms, 240 k-points): 10 s on 4 vCPUs (AMD EPYC)."]}}